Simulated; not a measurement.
{"guest": "Sc", "face": "Rh(100)", "about": "Sc in place of Rh, from the face inwards. That bears on whether it gathers at the face of a growing film of Rh, or is buried in it.", "method": "Plane-wave PAW DFT in VASP 6.6.1, with its usual datasets at 450 eV. rev-vdW-DF2 made the structures, from the proposals of the learned potential PET-MAD. RPBE, BEEF-vdW and r²SCAN+rVV10 are single points on those, with all lengths scaled to each one's own lattice. The face is an ideal one, in a small cell with no other defect, and energies are electronic unless they say otherwise. The slab is Rh48, 9.4 Å thick with its lowest 16 atoms held, in a cell of 0.58 nm² by 23 Å. Its k-mesh is 3×3 for structures and 5×5 for energies, which are extrapolated from a Gaussian smearing of 0.2 eV, and have a dipole correction. The slab's runs have no spin, and each state was tested for a magnet from one start in rev-vdW-DF2. Against rev-vdW-DF2's, lengths are +1.2% in RPBE, +1.2% in BEEF-vdW, -0.3% in r²SCAN+rVV10. The guest is counted from solid Sc, and the atom that it replaces from solid Rh.", "search": "One Rh atom was replaced in each of 3 of its planes. At each site, PET-MAD relaxed 32 starts up to 1.5 Å off the site, and DFT the lowest one or two that stayed within 2.4 Å of it and left the other atoms on theirs. Any structure in which whole planes of the film had slid was set aside, even if lower, since these values are for the unfaulted film. The guest may be lower between the atoms, on top of the face, or where a neighbour has filled the site, none of which is sought here, and nor is any barrier.", "known_errors": ["Our check against measurements, mostly quoted ones, had only lone atoms in pure metals, with no halogen and only two on a lattice site. It added the interstitials' zero-point energies. For the deepest H's energy against the enthalpy of solution in the bulk, in 14 cases (H), rev-vdW-DF2 was off by a mean 0.11 eV (24% of their mean size), and by 21% in the changes between them, which met our mark. The first figure is 42% in RPBE, 52% in BEEF-vdW and 23% in r²SCAN+rVV10. For the face's state against the deepest, beside the enthalpy of segregation, in 15 cases (C, S, Si and H), rev-vdW-DF2 was off by a mean 0.29 eV (23% of their mean size), and by 56% in the changes between them, which missed our mark. The first figure is 25% in RPBE, 25% in BEEF-vdW and 30% in r²SCAN+rVV10. Those on a lattice site were off by 0.70 eV (50%) and 0.75 eV (79%), against measurements that we had marked beforehand as weak.", "In random samples, the differences between a case's states and tops moved by a mean 0.01 eV (1% of their mean size) and at most 0.10 eV, in 174 cases, with two more k-points each way in rev-vdW-DF2. Lone atoms' formation energies then moved by a mean 0.01 eV (1% of their mean size) and at most 0.14 eV, in 171 cases. The Bader charges' grid wasn't tested.", "Our DFT code, a second code with its own datasets, differed on the energies between states and tops by a mean 0.02 eV (1% of their mean size) and at most 0.14 eV, in 122 cases, and in r²SCAN+rVV10 by a mean 0.02 eV (1% of their mean size) and at most 0.15 eV, in 122 cases. It didn't repeat the formation energies.", "On lattice sites, a larger slab moved those differences in rev-vdW-DF2 by a mean 0.11 eV (13% of their mean size) and at most 0.53 eV, in 18 cases, and the formation energies by a mean 0.09 eV (5% of their mean size) and at most 0.59 eV, in 20 cases.", "Between the atoms, a larger slab moved those differences in rev-vdW-DF2 by a mean 0.08 eV (4% of their mean size) and at most 0.37 eV, in 9 cases, and the formation energies by a mean 0.05 eV (4% of their mean size) and at most 0.20 eV, in 9 cases.", "With three times the starts, on the same potential, 1 of 119 states and 1 of 15 tops were new or over 0.05 eV lower."], "sites": [{"site_under_the_outermost_atoms_Å": 0.0, "the_guest_lies": "in the site", "formation_energy_eV": {"rev-vdW-DF2": -2.77, "RPBE": -2.48, "BEEF-vdW": -2.59, "r²SCAN+rVV10": -2.89, "range": "0.41 eV, 15% of their mean size", "signs": "agree"}, "energy_over_that_at_3.7_Å_eV": {"rev-vdW-DF2": -0.84, "RPBE": -0.66, "BEEF-vdW": -0.58, "r²SCAN+rVV10": -0.9, "range": "0.32 eV, 43% of their mean size", "signs": "agree"}, "in_rev-vdW-DF2": {"move_off_the_site_Å": 0.32, "height_over_the_clean_face's_outermost_atoms_Å": 0.32, "nearest_neighbours_Å": {"Rh": [2.76, 2.76, 2.76, 2.76, 2.83, 2.83, 2.83, 2.83]}, "bader_charge_e": 1.43, "largest_move_of_a_film_atom_Å": 0.05, "it_and_its_neighbours_Å": "Sc 0.00 0.00 0.32; Rh 1.94 1.94 0.00; Rh -1.94 1.94 0.00; Rh 1.94 -1.94 0.00; Rh -1.94 -1.94 0.00; Rh 0.00 1.88 -1.80; Rh 1.88 0.00 -1.80; Rh -1.89 0.00 -1.80; Rh 0.00 -1.89 -1.80"}}, {"site_under_the_outermost_atoms_Å": 1.8, "the_guest_lies": "in the site", "formation_energy_eV": {"rev-vdW-DF2": -2.27, "RPBE": -2.16, "BEEF-vdW": -2.36, "r²SCAN+rVV10": -2.38, "range": "0.22 eV, 10% of their mean size", "signs": "agree"}, "energy_over_that_at_3.7_Å_eV": {"rev-vdW-DF2": -0.34, "RPBE": -0.33, "BEEF-vdW": -0.36, "r²SCAN+rVV10": -0.4, "range": "0.07 eV, 20% of their mean size", "signs": "agree"}, "in_rev-vdW-DF2": {"move_off_the_site_Å": 0.06, "height_over_the_clean_face's_outermost_atoms_Å": -1.77, "nearest_neighbours_Å": {"Rh": [2.65, 2.65, 2.65, 2.65, 2.71, 2.71, 2.71, 2.71, 2.75, 2.75, 2.75, 2.75]}, "bader_charge_e": 1.44, "largest_move_of_a_film_atom_Å": 0.06, "it_and_its_neighbours_Å": "Sc 0.00 0.00 -1.77; Rh 0.00 1.92 0.05; Rh 0.00 -1.92 0.05; Rh 1.92 0.00 0.05; Rh -1.92 0.00 0.05; Rh -1.92 -1.92 -1.82; Rh 1.92 -1.92 -1.82; Rh -1.92 1.92 -1.82; Rh 1.92 1.92 -1.82; Rh -1.92 0.00 -3.74; Rh 0.00 -1.92 -3.74; Rh 0.00 1.92 -3.74; Rh 1.92 0.00 -3.74"}}, {"site_under_the_outermost_atoms_Å": 3.7, "the_guest_lies": "in the site", "formation_energy_eV": {"rev-vdW-DF2": -1.93, "RPBE": -1.83, "BEEF-vdW": -2.0, "r²SCAN+rVV10": -1.98, "range": "0.17 eV, 9% of their mean size", "signs": "agree"}, "in_rev-vdW-DF2": {"move_off_the_site_Å": 0.01, "height_over_the_clean_face's_outermost_atoms_Å": -3.73, "nearest_neighbours_Å": {"Rh": [2.72, 2.72, 2.72, 2.72, 2.72, 2.72, 2.72, 2.72, 2.73, 2.73, 2.73, 2.73]}, "bader_charge_e": 1.43, "largest_move_of_a_film_atom_Å": 0.08, "it_and_its_neighbours_Å": "Sc 0.00 0.00 -3.73; Rh 0.00 -1.92 -5.65; Rh -1.92 0.00 -5.65; Rh 1.92 0.00 -5.65; Rh 0.00 1.92 -5.65; Rh 0.00 -1.90 -1.78; Rh 1.90 0.00 -1.78; Rh -1.90 0.00 -1.78; Rh 0.00 1.90 -1.78; Rh -1.93 -1.93 -3.71; Rh 1.93 -1.93 -3.71; Rh -1.93 1.93 -3.71; Rh 1.93 1.93 -3.71"}}], "run_times": ["rev-vdW-DF2 single points on a crystal at several volumes in VASP, 2 runs (1 to 2 atoms): 361 to 442 s each on 16 vCPUs (AMD EPYC).", "RPBE single points on a crystal at several volumes in VASP, 2 runs (1 to 2 atoms): 28 to 56 s each on 16 vCPUs (AMD EPYC, Intel Xeon).", "BEEF-vdW single points on a crystal at several volumes in VASP, 2 runs (1 to 2 atoms): 242 to 589 s each on 16 vCPUs (AMD EPYC, Intel Xeon).", "r²SCAN+rVV10 single points on a crystal at several volumes in VASP, 2 runs (1 to 2 atoms): 82 to 231 s each on 16 vCPUs (AMD EPYC).", "a search with the learned potential PET-MAD, 4 runs (48 atoms): 27 to 44 s each on 16 vCPUs (AMD EPYC, Intel Xeon).", "rev-vdW-DF2 relaxation of a slab in VASP, with the learned potential PET-MAD choosing the steps, 5 runs (48 atoms): 665 to 1,206 s each on 16 vCPUs (AMD EPYC, Intel Xeon).", "rev-vdW-DF2 single point on a slab in VASP, with Bader's charges by critic2, 4 runs (48 atoms): 795 to 1,066 s each on 16 vCPUs (AMD EPYC, Intel Xeon).", "RPBE, BEEF-vdW and r²SCAN+rVV10 single points on a slab in VASP, 4 runs (48 atoms): 3,234 to 4,822 s each on 16 vCPUs (AMD EPYC, Intel Xeon).", "rev-vdW-DF2 test for spin in VASP, 4 runs (48 atoms): 1,273 to 4,755 s each on 16 vCPUs (AMD EPYC, Intel Xeon)."]}